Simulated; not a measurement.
{"step": "SiI3CH3* → SiI2CH3* + I*", "face": "Mo₃Si(110)", "about": "Part of a network of reactions for the thermal atomic layer deposition of Mo3Si on itself. The slab was cut from the crystal at rev-vdW-DF2's lattice (a = 4.891 Å), and is 6.7 Å thick, with its lowest 44% of atoms held and Si outermost. In rev-vdW-DF2 it had the lowest surface energy of 15 endings of 5 low-index faces that aren't polar, each in its smallest cell, at chemical potentials midway between those of the film's equilibria with its two neighbouring solids. In rev-vdW-DF2's tests of this slab with Cl, CO and an adatom, a finer k-mesh than the energies' moved an energy of adsorption by up to 0.008 eV (0.5%), a wider cell (where the site was the same) by 0.005 eV (0.3%), and more held layers by 0.05 eV (3.1%), where the percentages are of those energies' mean size.", "method": "Plane-wave PAW DFT in our DFT code. rev-vdW-DF2 made the structures and vibrations, from starts that learned potentials proposed, and r²SCAN+rVV10, optB88-vdW and RPBE are single points on those structures. optB88-vdW is close kin to rev-vdW-DF2, so their agreement shows little, and RPBE has no dispersion, so it binds large fragments too weakly. A star marks what is adsorbed. Each fragment is alone in its cell on a clean face, where a film that grows is crowded and rough. Energies are electronic, with no zero-point energy unless they say so. The slab is Mo48Si24, with its lowest 32 atoms held, in a cell of 1.35 nm² by 25 Å, with a dipole correction. Its k-mesh is 2×2 shifted for structures and 3×3 shifted for energies, which are extrapolated from a Gaussian smearing of 0.2 eV. Each energy had a search for lower electronic states. rev-vdW-DF2's also tested for a magnet, and the other methods have spin only where it found one. Wavenumbers are with the slab held still, so by the reduced mass the stretch of a bond to one of its atoms is too low, by up to about half where that atom is much the lighter. Reactants and products are each at their lowest found, and apart, from runs that aren't among those timed here. For a metal complex that any cycle doses, a whole silane, H2, O2, O3 and N2O, that is only among the forms in which it lands from the gas. Free molecules and solids were relaxed in rev-vdW-DF2 too, in cells and meshes of their own, and each method has one cutoff for them and the slab. Atoms count as bonded within 1.22 times the sum of their covalent radii plus 0.1 Å, and hollows of different stacking aren't told apart.", "search": "The learned potential PET-MAD began 18 scans and 40 guesses with the bonds half made, and refined the lowest, which it also tried at 24 other places. Another learned potential climbed from 32 copies of the lowest tops. DFT tried 2 of the lowest paths, and a lower one may exist. Moves between sites and conformers are taken to be faster than the step. One calculator jumped between all these structures, which is the likely cause of any warning on its trajectory's energy.", "known_errors": ["Against 15 barriers of small molecules on Ru, Rh, Ir and NiAl, derived from measurements (three are those of functionals that match molecular beams, one of them RPBE), the mean absolute error was 0.41 eV (46% of the mean size) in rev-vdW-DF2, 0.50 (55%) in r²SCAN+rVV10, 0.35 (39%) in optB88-vdW and 0.16 (18%) in RPBE. On average rev-vdW-DF2 put the 7 from the gas 0.56 eV (77%) too low, the 5 splittings on the surface 0.29 eV (31%) too low and the 3 recombinations 0.28 eV (22%) too high. In rev-vdW-DF2, 29 differences between them of over 0.2 eV (0.87 on average) were 58% off, and 86% had the right sign. So rev-vdW-DF2 missed our pass mark (0.2 eV and 25%, with differences under 50% off and 85% right in sign). RPBE met it. Trends between faces are barely tested. No measured case had a halogen, a precursor or a large ligand, or was on Mo or a silicide.", "A random 162 steps were searched again on PET-MAD alone, about three times as hard and from another seed. In rev-vdW-DF2 its top was over 0.1 eV lower (about 14% of a typical barrier) in 24, and that much higher in 11. Only 10 of the lower ones were converged saddles that lead to the products, and those were at most 0.5 eV lower.", "As a test of the program alone, VASP made r²SCAN+rVV10 single points on the same structures for 1099 steps of smaller fragments without spin. Its barriers differed from our DFT code's by a mean 0.004 eV (0.6% of their mean size), and by at most 0.03."], "outcome": "The top is a saddle that was converged on DFT's forces, with a negative curvature along its mode. DFT relaxations from its two sides gave the structures before and after it. Those could stop at 0.05 eV/Å, so either may be a shelf and no true minimum.", "top_above_the_reactants_eV": {"rev-vdW-DF2": 0.21, "r²SCAN+rVV10": 0.14, "optB88-vdW": 0.17, "RPBE": 0.04, "range": "0.17 eV, 121% of their mean size (0.07 eV without RPBE)"}, "top_above_the_free_molecule_eV": {"rev-vdW-DF2": -1.96, "r²SCAN+rVV10": -1.95, "optB88-vdW": -2.02, "RPBE": -0.47, "range": "1.55 eV, 97% of their mean size (0.07 eV without RPBE)", "signs": "agree"}, "reaction_energy_eV": {"rev-vdW-DF2": -0.56, "r²SCAN+rVV10": -0.55, "optB88-vdW": -0.54, "RPBE": -0.7, "range": "0.16 eV, 27% of their mean size (0.02 eV without RPBE)", "signs": "agree"}, "rates": {"about": "By transition-state theory, at kT/h over the highest in free energy of the top and the two sides, with no tunnelling, diffusion or count of equivalent paths. Where two fragments meet, a constant is per site, and is to be multiplied by both coverages. The adsorbate's atoms vibrate harmonically on a rigid slab, with imaginary modes and those under 50 cm⁻¹ raised to that, which understates the entropy of what is loosely bound.", "°C": [200, 300, 400], "forward": {"rev-vdW-DF2_zero_point_change_to_the_top_eV": -0.01, "rev-vdW-DF2_prefactor_over_the_top_at_300_°C_per_s": "2.8e+12", "log10_rate_constant_per_s": {"rev-vdW-DF2": [10.3, 10.7, 10.9], "r²SCAN+rVV10": [11.0, 11.3, 11.5], "optB88-vdW": [10.7, 11.0, 11.3], "RPBE": [12.1, 12.2, 12.2], "range": [1.8, 1.5, 1.3], "range_without_RPBE": [0.7, 0.6, 0.6]}}, "backward": {"rev-vdW-DF2_zero_point_change_to_the_top_eV": 0.01, "rev-vdW-DF2_prefactor_over_the_top_at_300_°C_per_s": "1.2e+12", "log10_rate_constant_per_s": {"rev-vdW-DF2": [3.9, 5.3, 6.3], "r²SCAN+rVV10": [4.7, 6.0, 6.9], "optB88-vdW": [4.5, 5.8, 6.7], "RPBE": [4.2, 5.6, 6.6], "range": [0.8, 0.7, 0.6], "range_without_RPBE": [0.8, 0.7, 0.6]}}, "from_the_gas": {"about": "Of an ideal gas that is trapped at every collision, and then either leaves or takes this step, on 15 sites a nm².", "collisions_per_site_and_s_at_10_Pa": [3900.0, 3600.0, 3300.0], "log10_chance_per_collision": {"rev-vdW-DF2": [0.0, 0.0, 0.0], "r²SCAN+rVV10": [0.0, 0.0, 0.0], "optB88-vdW": [0.0, 0.0, 0.0], "RPBE": [-0.7, -1.3, -1.8], "range": [0.7, 1.3, 1.8], "range_without_RPBE": [0.0, 0.0, 0.0]}}}, "in_rev-vdW-DF2": {"apart": {"SiI3CH3*": "Si to 1 Si; I to 1 Mo (×3)", "SiI2CH3*": "Si to 1 Mo; I to 1 Mo (×2)", "I*": "I to 1 Mo and 1 Si"}, "along_the_path": {"before": {"eV_against_the_top_on_the_structures_mesh": -0.21, "parting_Si5–I7_Å": 2.79, "bonded": "Si to 1 Si; I to 1 Mo (×3)"}, "top": {"eV_against_the_top_on_the_structures_mesh": 0.0, "parting_Si5–I7_Å": 4.41, "bonded": "Si to 1 Si; I to 1 Mo (×2); I to 1 Si"}, "after": {"eV_against_the_top_on_the_structures_mesh": -0.22, "parting_Si5–I7_Å": 6.71, "bonded": "Si to 1 Si; I to 1 Mo (×2); I to 1 Mo and 1 Si"}}, "at_the_top": {"bonds_to_the_slab_Å": {"Si5–Si(s)": [2.35], "I6–Mo(s)": [3.11], "I7–Si(s)": [2.58], "I8–Mo(s)": [3.02]}, "own_bonds_Å": {"C1–H2": 1.1, "C1–H3": 1.1, "C1–H4": 1.1, "C1–Si5": 1.88, "Si5–I6": 2.58, "Si5–I8": 2.57}, "bader_charge_e": -0.68, "bader_charges_e": {"C1": -0.73, "H2": 0.03, "H3": 0.04, "H4": 0.04, "Si5": 1.18, "I6": -0.39, "I7": -0.46, "I8": -0.4}, "work_function_eV": {"clean": 4.7, "with_it": 4.45}, "d_band_centre_of_the_bonded_atoms_when_clean_eV": -0.28, "largest_move_of_a_slab_atom_Å": 0.12, "wavenumbers_cm-1": "21i 28 32 39 47 68 71 83 113 127 141 173 202 288 313 677 745 756 1217 1385 1386 2942 3026 3039", "structure_Å": "C1 0.00 0.00 3.88; H2 0.66 -0.10 4.75; H3 -0.60 0.91 3.98; H4 -0.68 -0.87 3.84; Si5 1.00 0.05 2.30; I6 2.38 2.22 2.49; I7 -2.80 2.28 2.51; I8 2.54 -2.00 2.44; Si(s) 0.38 -0.41 0.08; Mo(s) 2.85 2.96 -0.50; Si(s) -3.60 2.37 0.06; Mo(s) 2.02 -2.44 -0.51"}}, "run_times": ["a search for a fragment's poses with the learned potential PET-MAD (80 atoms): 601 s on 16 vCPUs (AMD EPYC).", "a search for a step's saddles with the learned potential PET-MAD (80 atoms): 513 s on 16 vCPUs (Intel Xeon).", "rev-vdW-DF2 search for a saddle and its ends in our DFT code, with the learned potential PET-MAD choosing the steps (80 atoms): 2,224 s on 16 vCPUs (AMD EPYC).", "rev-vdW-DF2 relaxation of a slab in our DFT code (72 atoms): 31 s on 16 vCPUs (AMD EPYC).", "rev-vdW-DF2 single point on a slab in our DFT code, with a search for lower electronic states, 3 runs (72 to 80 atoms): 15 to 744 s each on 16 vCPUs (AMD EPYC, Intel Xeon).", "r²SCAN+rVV10 single point on a slab in our DFT code, with a search for lower electronic states, 2 runs (72 to 80 atoms): 108 to 333 s each on 16 vCPUs (AMD EPYC, Intel Xeon).", "optB88-vdW single point on a slab in our DFT code, with a search for lower electronic states, 2 runs (72 to 80 atoms): 43 to 57 s each on 16 vCPUs (AMD EPYC).", "RPBE single point on a slab in our DFT code, with a search for lower electronic states, 2 runs (72 to 80 atoms): 35 to 140 s each on 16 vCPUs (AMD EPYC, Intel Xeon).", "searches for saddles and their ends with a learned potential, and not DFT (80 atoms): 7 s on one shared H100.", "rev-vdW-DF2 force constants of an adsorbate by finite differences in our DFT code, 2 runs (80 atoms): 475 to 550 s each on 16 vCPUs (Intel Xeon)."]}